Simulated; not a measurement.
{"formula": "In3GaO6", "space_group": "R-3", "property": "surface energy and band edges", "of": {"face": "(1 0 -1 1)", "termination": "half a plane of Ga, with O at 0.26 Å beneath it as cut"}, "method": {"name": "r²SCAN on a slab, with HSE06 for the band edges that are marked so", "program": "dft", "known_error": "In our tests on ten faces, ionisation energies were on average 0.4 eV off in HSE06 and 0.8 in r²SCAN, and up to 1.1 and 1.7 too low (MgO), and seven faces' affinities 0.3 and 0.4 eV off on average, and up to 0.9 and 1.2; the surface energy is untested."}, "notes": ["The band edges are the crystal's own, and leave out the face's states in the gap.", "The cut leaves half of one plane on each side, and a face that ends in a whole plane can have very different values.", "The cut breaks 15.4 In–O (2.13 to 2.21 Å) and 7.7 Ga–O (1.98 Å) bonds per nm², for the two new faces together.", "The slab is bare and stoichiometric. A learned potential (PET-OMat) chose its cut and starting positions, from which r²SCAN relaxed it, with its middle held. A reconstruction may have been missed.", "The remaining notes are on the crystal's structure and ground state.", "The gap of an oxide of Zn, Cd, In or tetravalent Sn in r²SCAN is often half the real one."], "caution": "Some of these results are doubtful; see the notes after them.", "structure": {"cell": {"a": 8.94, "c": 10.578}, "sites": [["In", "18f", 0.0426, 0.2667, 0.2067], ["Ga", "3a", 0, 0, 0], ["Ga", "3b", 0, 0, 0.5], ["O", "18f", 0.0241, 0.2036, 0.4026], ["O", "18f", 0.0268, 0.185, 0.883]], "relaxed_in": "r²SCAN", "starting_structure": "a calculated one from the Alexandria database", "slab": {"atoms": 120, "thickness_A": 18.7, "surface_cell": {"a": 8.74, "b": 8.94, "gamma": 90.0}}}, "values": {"surface_energy_J_per_m2": 1.91, "ionisation_energy_eV": 7.05, "electron_affinity_eV": 5.02, "ionisation_energy_hse06_eV": 7.76, "electron_affinity_hse06_eV": 4.76, "gap_at_face_eV": 0.95, "filled_surface_states_above_valence_top_eV": 1.08, "tensile_surface_stress_averaged_over_directions_N_per_m": 0.8, "outer_atoms_move_out_from_slab_middle_A": {"Ga": -0.23}}, "ground_state": {"method": "r²SCAN", "program": "dft", "energy_above_hull_meV_per_atom": 20, "magnetic_order": "none"}, "notes_on_the_results": {"notes": ["Relaxing moves Ga atoms by up to 1.1 Å, so the values are of a face that has rearranged, and may no longer end as it was cut.", "The surface stress isn't converged with thickness: a thinner slab gives 0.6 N/m.", "Another cut of this face, which the learned potential puts about as low or lower, wasn't calculated to the end or failed a check."]}, "run_times": {"this_property": ["The learned potential PET-OMat, first guess at the structure, which DFT may not use (20 atoms): 11 s on 4 vCPUs (Intel Xeon).", "The learned potential PET-OMat, screening and relaxations of candidate slabs, 5 runs: from 2.0 min (at most 128 atoms, 1 face) to 5.5 min (at most 128 atoms, 13 faces) on 16 vCPUs, summing to 16 min.", "r²SCAN relaxation in a fixed cell, 6 runs (cell with vacuum): from 25 s (60 atoms, 6 k-points, 5 steps) to 2.3 min (120 atoms, 4 k-points, 8 steps) on 16 vCPUs (AMD EPYC), summing to 6.8 min.", "r²SCAN single point, 18 runs: from 14 s (40 atoms, 36 k-points) to 8.1 min (100 atoms, 63 k-points, cell with vacuum) on 16 vCPUs, summing to 31 min.", "r²SCAN single point, 3 runs (20 atoms): from 9 s (4×4×4 k-mesh) to 19 s (104 k-points) on 4 vCPUs, summing to 45 s.", "r²SCAN single point with band energies, 3 runs (cell with vacuum): from 96 s (100 atoms, 12 k-points, bands at 20 k-points) to 4.0 min (180 atoms, 8 k-points, bands at 11 k-points) on 16 vCPUs (AMD EPYC), summing to 7.4 min.", "r²SCAN single point with band energies, 2 runs (20 atoms, bands at 1 k-point): 8 s (54 k-points) and 10 s (32 k-points) on 4 vCPUs (AMD EPYC).", "HSE06 single point with band energies (20 atoms, 54 k-points, bands at 2 k-points): 40 s on 16 vCPUs (Intel Xeon).", "HSE06 single point, 2 runs (cell with vacuum): 24 min (80 atoms, 4 k-points) and 42 min (120 atoms, 2 k-points) on 32 vCPUs (AMD EPYC).", "HSE06 single point (60 atoms, 4 k-points, cell with vacuum): 10 min on 16 vCPUs (AMD EPYC).", "Together these used 55 vCPU-hours.", "These runs were for 6 cuts of its faces together."]}}